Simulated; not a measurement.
{"formula": "SrSnSi3O9", "space_group": "P-6c2", "property": "point defect", "of": {"defect": "Al on Sn's site"}, "method": {"name": "HSE06 supercell at one k-point, with the atoms held where r²SCAN left them after a search in PBEsol, and corrected for its size", "program": "VASP 6.6.1, with our DFT code for the band gap and the permittivities, and pydefect 0.10.1 for the correction", "known_error": "Only two deep acceptors' levels were checked, which were 0.06 and 0.13 eV deeper than measured; it binds localised holes less deeply than our study in r²SCAN, by up to 2 eV in the widest gaps."}, "notes": ["Charges from +1 to −1 were calculated, in a supercell of 84 atoms whose images lie 9.9 Å apart. There, at one mean-value k-point, away from Γ, VASP relaxed nine defect structures with PBEsol, and then, with r²SCAN, the best at each charge that the defect held. A relaxation stops, often at its first step in the second functional, once it is predicted to gain under 4 meV more in the first or 8 meV in the second, and that gain is counted. One that runs out of steps may have up to 50 meV left. The size correction (after Kumagai and Oba) uses a static permittivity of 7.2 to 7.6 by axis.", "Only the nearest neighbours are listed, so longer bonds may be left out.", "The remaining notes are on the crystal's structure and ground state.", "The gap in r²SCAN is typically 20 to 30% too narrow, by our tests."], "caution": "Some of these results are doubtful; see the notes after them.", "values": {"host_band_gap_eV": 5.73, "stable_charges": [0, -1], "further_charges_may_be_stable": true, "transition_levels": [{"charges": "0/-1", "above_valence_band_eV": 0.93, "below_conduction_band_eV": 4.79}]}, "structure": {"cell": {"a": 6.614, "c": 9.902}, "sites": [["Sr", "2a", 0, 0, 0], ["Sn", "2c", "1/3", "2/3", 0], ["Si", "6k", 0.4379, 0.0497, 0.25], ["O", "6k", 0.4157, 0.2852, 0.25], ["O", "12l", 0.0873, 0.3969, 0.1135]], "relaxed_in": "r²SCAN", "starting_structure": "a guess, made by putting other elements into another crystal's structure, and relaxing or resizing it with learned potentials"}, "ground_state": {"method": "r²SCAN", "program": "our DFT code", "energy_above_hull_meV_per_atom": 0, "magnetic_order": "none"}, "notes_on_the_results": {"notes": ["VASP then ran HSE06 on two of the defect's structures and on the perfect cell, with the atoms held. Those are the states that were stable in r²SCAN or might become so, and the hybrid hasn't tested any other charge. The valence-band top is the perfect cell's highest level, moved by r²SCAN's step from its k-point to the true top, and the gap of 5.7 eV is HSE06's by our DFT code. These values leave out spin–orbit coupling, which hardly changes the ground state's gap.", "As the Fermi level rises through the gap, the defect's charge goes from 0 to −1. (0/−1) lies 0.93 eV above the valence-band top and 4.79 eV below the conduction-band bottom. No positive state was found to be stable in the gap (but no starting structure put a second hole into the first one's distortion).", "Counting from the valence-band top, the study from r²SCAN's energies, in the same gap, has (0/−1) at 1.89 eV. That study's energy at a charge of 0 isn't plain r²SCAN's, whose self-interaction tends to spread a carrier. The trapped hole's energy is taken from its orbital, as calculated in the same structure without that carrier.", "At a charge of −1, it has 6 O at 1.92 Å, where Sn had 6 O at 2.05 Å. At a charge of 0, with one unpaired electron and 73% of the atoms' spin on one O, it has 6 O at 1.84 to 2.11 Å, where Sn had 6 O at 2.05 Å.", "With self-interaction taken out, the study in r²SCAN traps a hole 1.89 eV from the valence-band top, at a charge of 0. Methods can differ by half an eV or more on such a carrier, even on one structure.", "At a charge of +1, r²SCAN's own state would be stable. It is left out, since this method can't put a further hole's energy on the same footing as the trapped first one's, so the defect may well turn positive.", "HSE06 often makes so wide a gap too narrow, by a few tenths of an eV or, in the widest, by over 2 eV, so levels may lie further from one edge or both than is given, and one just inside the true gap may be missed."]}, "run_times": {"this_property": ["Our DFT code, r²SCAN single point (28 atoms, 48 k-points): 28 s on 4 vCPUs (Intel Xeon).", "Our DFT code, HSE06 single point with band energies (28 atoms, 18 k-points, bands at 1 k-point): 35 s on 16 vCPUs (AMD EPYC).", "Our DFT code, r²SCAN single point with band energies (28 atoms, 75 k-points, bands at 4 k-points): 21 s on 4 vCPUs (Intel Xeon).", "Our DFT code, r²SCAN DFPT Γ-point phonons, permittivity and Born charges with their ground state (28 atoms, 48 k-points, further k-points of its own for the field's response): 81 s on 16 vCPUs (AMD EPYC).", "pydefect, finite-size charge corrections, 15 runs: 2 to 4 s each on 4 vCPUs (AMD EPYC), summing to 42 s.", "Its runs, timed or not, include those on the perfect crystal, and the semilocal search for the defect's structures."]}}